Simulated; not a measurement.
{"formula": "CH5ClN6", "space_group": "P2_1/c", "property": "spin–orbit splittings at the band edges", "method": {"name": "r²SCAN with spin–orbit coupling", "program": "dft", "known_error": "In our tests on 11 semiconductors with no atom heavier than tellurium, r²SCAN's split-off energies were typically 5% under the measured ones (in Carrier and Wei, arXiv:cond-mat/0403409), while its gaps are usually too narrow, and its spin splittings have had only one test against measurement (Sakano et al., arXiv:1205.3005)."}, "notes": ["The bands, and so the gap, were made self-consistent with spin–orbit coupling, with no atom moved.", "The crystal has an inversion, which with time reversal keeps every level twofold, so no band's spins are split.", "The remaining notes are on the crystal's structure and ground state.", "In a crystal of molecules, the gap in r²SCAN+rVV10 was typically 35 to 45% narrower than by G₀W₀ in our tests."], "structure": {"cell": {"a": 4.747, "b": 23.804, "c": 5.794, "beta": 125.82}, "sites": [["C", "4e", 0.2525, 0.0901, 0.2745], ["H", "4e", 0.3589, 0.0406, 0.6267], ["H", "4e", 0.2436, 0.6927, 0.1021], ["H", "4e", 0.2829, 0.6194, 0.8885], ["H", "4e", 0.3599, 0.1995, 0.3307], ["H", "4e", 0.3984, 0.1763, 0.0695], ["N", "4e", 0.0264, 0.5924, 0.4927], ["N", "4e", 0.1094, 0.5268, 0.2746], ["N", "4e", 0.2038, 0.0501, 0.4109], ["N", "4e", 0.2422, 0.5525, 0.5117], ["N", "4e", 0.4467, 0.6198, 0.1077], ["N", "4e", 0.5053, 0.1755, 0.2868], ["Cl", "4e", 0.2754, 0.1981, 0.6773]], "relaxed_in": "r²SCAN+rVV10", "starting_structure": "a measured one from the Crystallography Open Database"}, "values": {"r²SCAN_gap_without_the_coupling_eV": 4.36, "r²SCAN_gap_with_the_coupling_eV": 4.36, "valence_top_at": "Γ", "conduction_bottom_at": "Γ", "valence_spin_splitting_meV": 0, "valence_spin_splitting_coefficient_α_eV_Å": 0, "conduction_spin_splitting_meV": 0, "conduction_spin_splitting_coefficient_α_eV_Å": 0}, "ground_state": {"method": "r²SCAN+rVV10", "program": "dft", "energy_above_hull_meV_per_atom": 292, "magnetic_order": "none"}, "notes_on_the_results": {"notes": ["Without the coupling, neither edge is a threefold level that lies clear of the other bands, so no split-off energy is given."]}, "run_times": {"this_property": ["r²SCAN single point, 2 runs (52 atoms): 11 s (21 k-points) and 34 s (80 k-points) on 16 vCPUs (Intel Xeon).", "r²SCAN single point with band energies, 3 runs (52 atoms, 21 k-points): from 6 s (bands at 8 k-points) to 25 s (bands at 86 k-points) on 16 vCPUs (Intel Xeon), summing to 44 s.", "r²SCAN+SOC single point with band energies (52 atoms, 21 k-points, with a search for the band edges over many further k-points): 29 s on 16 vCPUs (Intel Xeon).", "Together these used 31 vCPU-minutes."]}}